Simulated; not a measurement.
{"formula": "Ca3Ni6PtC2", "space_group": "R-3m", "property": "relaxed structure and formation energy", "method": {"name": "r²SCAN", "program": "dft", "known_error": "On alloys and other crystals with few anions or none in our tests, it missed measured formation enthalpies by 0.05 eV per atom and volumes by 1.5% on average. Its competing phases and elements may have used any of our builds. Put on one zero, their energies agreed within 0.13 meV per atom in nine of ten, but about one magnetic run in fifty ended in another state."}, "notes": ["A learned potential took the relaxation's first steps, and DFT finished it. No distortion of lower symmetry was looked for, except any that an order of spins or orbitals brings, so the crystal may be unstable against one.", "The values with spin–orbit coupling rest on a further run, with no atom moved. All the others leave it out.", "The hull is built from a list of measured and predicted phases of these elements, in the same method. Most of those were relaxed by a learned potential and then loosely by DFT, which in a few left the potential's cell as it was.", "In our tests the cohesive energies of 22 transition metals missed by 0.4 eV per atom on average, and a compound carries its elements' errors in proportion.", "The states at the Fermi level are averaged over about 0.1 eV.", "A label such as Ca1 counts that element's sites, in the structure's order.", "Our list of phases has no other structure of this formula, so none was compared."], "values": {"formation_energy_eV_per_atom": -0.309, "energy_above_hull_meV_per_atom": 0, "cohesive_energy_eV_per_atom": 4.9, "band_gap_eV": 0.0, "states_at_fermi_level_per_eV_per_atom": 0.28, "unenhanced_sommerfeld_coefficient_mJ_per_K2_per_mol_of_atoms": 0.66, "density_g_per_cm3": 7.14, "volume_Å3_per_atom": 13.39, "magnetic_order": "none", "formation_energy_with_spin_orbit_eV_per_atom": -0.304, "band_gap_with_spin_orbit_eV": 0.0, "states_at_fermi_level_with_spin_orbit_per_eV_per_atom": 0.29, "dimensions_of_bonding": 3, "is_polar": false, "nearest_neighbours_Å": {"Ni–C": 1.92, "Ni–Pt": 2.69, "Ca–Ni": 2.86, "Ca–Pt": 3.0}, "neighbours": {"Ca1": "12 Ni at 2.86 Å, 6 C at 2.97 Å and 2 Ca at 3.08 Å", "Ca2": "3 Pt at 3.00 Å, 4 Ca (1 at 3.08 and 3 at 3.09 Å) and 9 Ni (3 at 3.09 and 6 at 3.15 Å)", "Ni": "2 C at 1.92 and 1.96 Å (100° apart), 5 Ni (1 at 2.50, 2 at 2.53 and 2 at 2.61 Å), 1 Pt at 2.69 Å and 5 Ca (2 at 2.86, 1 at 3.09 and 2 at 3.15 Å)", "Pt": "6 Ni at 2.69 Å and 6 Ca at 3.00 Å [icosahedron]", "C": "6 Ni (3 at 1.92 and 3 at 1.96 Å) and 3 Ca at 2.97 Å"}, "lowest_mixture_of_other_formulas": [{"formula": "CaNiC2", "space_group": "Cc", "share_of_atoms": 0.333, "formation_energy_eV_per_atom": -0.273, "structure_is_from": "our own calculations"}, {"formula": "Ca3Ni8Pt", "space_group": "R-3m", "share_of_atoms": 0.333, "formation_energy_eV_per_atom": -0.255, "structure_is_from": "OQMD"}, {"formula": "Ni", "share_of_atoms": 0.194}, {"formula": "Ca3Pt2", "space_group": "R-3", "share_of_atoms": 0.139, "formation_energy_eV_per_atom": -0.911, "structure_is_from": "the Materials Project"}], "energy_above_that_mixture_meV_per_atom": -7}, "structure": {"cell": {"a": 5.141, "c": 21.063}, "sites": [["Ca", "3a", 0, 0, 0], ["Ca", "6c", 0, 0, 0.146], ["Ni", "18h", 0.1642, 0.8358, 0.3928], ["Pt", "3b", 0, 0, 0.5], ["C", "6c", 0, 0, 0.3306]], "relaxed_in": "r²SCAN", "before_relaxation": {"source": "a guess, made by putting other elements into another crystal's structure, and relaxing or resizing it with learned potentials", "space_group": "R-3m", "cell": {"a": 5.138, "c": 21.133}, "sites": [["Ca", "3a", 0, 0, 0], ["Ca", "6c", 0, 0, 0.1454], ["Ni", "18h", 0.164, 0.836, 0.3928], ["Pt", "3b", 0, 0, 0.5], ["C", "6c", 0, 0, 0.3305]]}}, "notes_on_the_results": {"notes": ["Through its 6 C, Ca1 shares edges with 6 Ca. That count leaves out Ni and Pt.", "The formation energy is relative to fcc Ca, ferromagnetic fcc Ni, fcc Pt and graphite.", "The relaxed crystal is itself among the listed phases, one built by analogy with a form of Ca₃Ni₆PtB₂.", "No lower state came from starting with parallel spins."]}, "run_times": {"relaxation_and_ground_state": ["The learned potential PET-OMat, first guess at the structure, which DFT may not use (12 atoms): 14 s on 4 vCPUs (AMD EPYC).", "r²SCAN single point, 5 runs (12 atoms): from 11 s (196 k-points, light settings) to 30 s (675 k-points) on 4 vCPUs (AMD EPYC), summing to 91 s.", "r²SCAN relaxation (12 atoms, 245 k-points, 5 steps): 10 s on 16 vCPUs (AMD EPYC).", "r²SCAN single point with band energies (12 atoms, 320 k-points, bands at 154 k-points): 12 s on 16 vCPUs (AMD EPYC).", "r²SCAN single point with density of states (12 atoms, 196 k-points, 1,568-point k-mesh for the density of states): 16 s on 16 vCPUs (AMD EPYC).", "r²SCAN+SOC single point with density of states (12 atoms, 196 k-points, 1,568-point k-mesh for the density of states): 38 s on 16 vCPUs (AMD EPYC).", "Together these used 27 vCPU-minutes."]}}